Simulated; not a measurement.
{"formula": "HfTiO4", "space_group": "Cmmm", "property": "phonon spectrum", "method": {"name": "harmonic phonons by finite displacements in r²SCAN", "program": "Our DFT code for the forces and phonopy 4.13 for the dynamical matrices, with our own scripts for the force constants, their interpolation and the sums", "known_error": "In our tests of r²SCAN, 11 of 136 crystals with a measured structure had an imaginary mode, and in 7 crystals whose lowest mode was at 20i to 73i cm⁻¹, VASP's lay within 9 cm⁻¹ of it. Those tests had phonopy's usual interpolation, and not this one, which hasn't been tested against measurement. It's least sure for the softest sound waves, which it can make too stiff or too soft, above all in layers, chains or molecules."}, "notes": ["The force constants are from frozen waves at 8 distinct wavevectors, on a superlattice that is at least 11 Å across.", "The LO–TO splitting is from Born charges and ε∞ found by perturbation theory in our DFT code with r²SCAN.", "The zone's boundary is listed only where a wave doubles the cell.", "A negative frequency is an imaginary one.", "Wavevectors q are in the reciprocal axes of the conventional cell.", "The values leave out spin–orbit coupling.", "The remaining notes are on the crystal's structure and ground state.", "The gap in r²SCAN is typically 20 to 30% too narrow, by our tests."], "caution": "Some of these results are doubtful; see the notes after them.", "values": {"has_imaginary_modes": true, "most_imaginary_frequency_cm-1": -173, "most_imaginary_at": "Γ", "highest_frequency_cm-1": 821, "optical_frequencies_at_gamma_cm-1": [-173, 133, 170, 181, 194, 323, 333, 387, 417, 433, 437, 470, 524, 614, 809], "frequencies_at_zone_boundary_cm-1": {"q = (1, 0, 1/2)": [-154, 46, 136, 144, 254, 263, 271, 275, 311, 412, 433, 436, 454, 498, 503, 530, 691, 712], "q = (1/2, 1/2, 0)": [-152, 87, 138, 169, 195, 208, 231, 266, 328, 364, 377, 405, 427, 525, 541, 544, 776, 801], "q = (1, 0, 0)": [-151, 61, 62, 84, 226, 226, 241, 270, 312, 323, 341, 391, 406, 486, 492, 526, 768, 791], "q = (1/2, 1/2, 1/2)": [-136, 66, 84, 164, 183, 265, 294, 323, 328, 398, 403, 465, 466, 518, 533, 582, 675, 675], "q = (0, 0, 1/2)": [-124, 75, 122, 264, 279, 287, 293, 302, 312, 340, 414, 456, 461, 502, 507, 603, 675, 704]}, "dispersion_cm-1": {"(ζ, 0, 0)": {"ζ = 0": [-173, 0, 0, 0, 133, 170, 181, 281, 333, 387, 417, 432, 433, 437, 524, 614, 799, 809], "ζ = 1/4*": [-154, 37, 55, 96, 145, 186, 191, 266, 333, 386, 399, 427, 429, 452, 525, 604, 791, 819], "ζ = 1/2*": [-129, 59, 82, 159, 173, 206, 231, 232, 331, 367, 387, 417, 418, 470, 523, 564, 782, 817], "ζ = 3/4*": [-138, 64, 85, 119, 206, 222, 237, 263, 325, 332, 382, 389, 410, 482, 507, 523, 775, 799], "ζ = 1": [-151, 61, 62, 84, 226, 226, 241, 270, 312, 323, 341, 391, 406, 486, 492, 526, 768, 791]}, "(0, ζ, 0)": {"ζ = 0": [-173, 0, 0, 0, 133, 181, 194, 307, 323, 338, 387, 417, 433, 470, 524, 614, 732, 809], "ζ = 1/4*": [-177, 35, 46, 94, 148, 201, 213, 291, 328, 341, 371, 408, 439, 476, 524, 604, 742, 807], "ζ = 5/12*": [-179, 51, 67, 137, 170, 228, 235, 265, 330, 345, 356, 396, 440, 483, 524, 583, 754, 803], "ζ = 1/2*": [-177, 56, 74, 147, 183, 239, 245, 251, 329, 347, 352, 389, 438, 486, 524, 566, 759, 801], "ζ = 3/4*": [-162, 62, 83, 114, 221, 234, 239, 268, 320, 334, 363, 367, 423, 491, 508, 525, 767, 794], "ζ = 1": [-151, 61, 62, 84, 226, 226, 241, 270, 312, 323, 341, 391, 406, 486, 492, 526, 768, 791]}, "(0, 0, ζ)": {"ζ = 0": [0, 0, 0, 111, 133, 170, 194, 323, 333, 387, 409, 417, 437, 470, 524, 614, 712, 809], "ζ = 1/8*": [44, 54, 104, 146, 175, 189, 213, 319, 322, 373, 409, 431, 439, 461, 523, 610, 706, 800], "ζ = 1/4*": [51, 72, 182, 186, 235, 257, 260, 285, 323, 351, 384, 445, 448, 470, 517, 605, 690, 774], "ζ = 3/8*": [-62, 73, 159, 233, 243, 278, 283, 319, 342, 344, 375, 452, 453, 495, 509, 605, 674, 733], "ζ = 1/2": [-124, 75, 122, 264, 279, 287, 293, 302, 312, 340, 414, 456, 461, 502, 507, 603, 675, 704]}}, "density_of_states": {"bin_width_cm-1": 50, "percent_of_modes": [1, 8, 5, 8, 8, 10, 10, 9, 6, 10, 8, 3, 1, 3, 4, 4, 1], "percent_imaginary": 2.9}, "mean_frequency_cm-1": null, "zero_point_energy_meV_per_atom": null, "vibrational_entropy_J_per_K_mol_atoms": null, "isochoric_heat_capacity_J_per_K_mol_atoms": null}, "structure": {"cell": {"a": 6.633, "b": 6.692, "c": 3.101}, "sites": [["Hf", "2a", 0, 0, 0], ["Ti", "2c", 0.5, 0, 0.5], ["O", "4h", 0.205, 0, 0.5], ["O", "4i", 0, 0.3129, 0]], "relaxed_in": "r²SCAN", "starting_structure": "a calculated one from the Alexandria database"}, "ground_state": {"method": "r²SCAN", "program": "our DFT code", "energy_above_hull_meV_per_atom": 61, "magnetic_order": "none"}, "notes_on_the_results": {"notes": ["For the interpolation, each force constant, apart from the dipoles' part, which is summed by Ewald's method, is shared among its pair's periodic images, with weights that fall as the seventh power of their distance, and the shares are then adjusted to meet Born and Huang's conditions of rotational invariance and zero stress. That leaves the modes at the superlattice's own wavevectors as they were calculated.", "There are imaginary modes at 6 of the 8 wavevectors that were calculated. The lowest calculated mode is 173i cm⁻¹ at Γ. It has 72% of its kinetic energy on Ti and 25% on O, and moves the atoms mostly along c. Ti moves furthest. So the crystal would distort at 0 K, unless zero-point motion prevents it. Heat can make such a structure stable, which harmonic phonons can't show.", "The optical frequencies at Γ are without the shift of the longitudinal modes, which takes none above the highest.", "The sums over the modes don't count as values, since they need every mode to be real. With every imaginary mode, which is 2.9% of all, taken as a real one of the same size, the sums over the zone give a mean frequency of 359 cm⁻¹, a zero-point energy of 66.8 meV per atom, and at 298 K an entropy of 19.4 and a heat capacity of 19.0 J/(K·mol of atoms). The lowest gap in the spectrum runs from 614 to 673 cm⁻¹.", "The dispersion's lines are in the reciprocal axes of the conventional cell, and run from Γ up to the wave that doubles the primitive cell. A point with * is interpolated, which is least sure for the lowest branches, and can make a real mode imaginary, or an imaginary one real. At ζ = 0 the longitudinal modes have their shift for that direction. A mode with * that lies below the lowest calculated one may be the interpolation's own error.", "The remaining notes are on the crystal's structure and ground state.", "Another structure of this formula, one from the Materials Project in space group P1, lies 32 meV per atom below the crystal."]}, "run_times": {"this_property": ["Our DFT code, r²SCAN single point, 32 runs: from 11 s (6 atoms, 256 k-points) to 46 s (12 atoms, 128 k-points) on 4 vCPUs (AMD EPYC), summing to 16 min.", "Our DFT code, r²SCAN single point, 12 runs (24 atoms, 64 k-points): 23 to 39 s each on 16 vCPUs (AMD EPYC), summing to 6.0 min.", "Our DFT code, r²SCAN DFPT permittivity and Born charges with their ground state (6 atoms, 192 k-points, further k-points of its own for the field's response): 28 s on 4 vCPUs (AMD EPYC).", "phonopy, phonon spectrum and thermal properties from given force constants (6 atoms): 2 s on 4 vCPUs (AMD EPYC).", "phonopy, phonon spectrum and thermal properties from given force constants (6 atoms): 7 s on 1 vCPU (Intel Xeon).", "phonopy, phonon density of states from given force constants (6 atoms): 3 s on 1 vCPU (Intel Xeon).", "phonopy, phonon dispersion from given force constants (6 atoms): 1 s on 1 vCPU (Intel Xeon).", "Together these used 2.7 vCPU-hours."]}}